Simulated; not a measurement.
{"property": "adsorption energy beyond DFT", "adsorbate": "H2S", "adsorbate_name": "hydrogen sulfide", "adsorbate_formula": "H2S", "surface": "bare Ta(110)", "series": ["Adsorption of the hydrides of Si, P, S and Cl on bare Ta(110), changing the element", "Adsorption of H2S on the close-packed faces of bare metals, changing the metal"], "definition": "The energy of the slab with one adsorbate, less those of the relaxed clean slab and the free adsorbate, so that a negative one means binding. It has no zero-point, thermal or spin–orbit term.", "slab": "The slab was cut from the bulk crystal, with 4 atomic layers. The lowest 2 are held at the bulk's places. Its cell has 64 Ta, and one adsorbate on one side, which is 0.81 per nm².", "structures": "A value beyond DFT is from single points on r²SCAN+rVV10's lattice and structures, and not at its own minimum. The structure with the adsorbate is the lowest found in which it stays whole, from poses that learned potentials proposed. Its S is bonded to 2 Ta of the surface.", "methods": {"RPA": "Exact exchange and the RPA's correlation on PBEsol's orbitals, with PAW, cutoffs of 570 eV for the orbitals and 200 eV for the response, and the DFT code's own corrections for that cutoff and for the mesh. It takes the whole slab, without spin, in a cell 22 Å high, with a shifted 2×2 mesh, and the free adsorbate in a box. The slab has Fermi–Dirac smearing of 0.1 eV.", "the functionals": "Plane-wave PAW DFT, with a dipole correction and Gaussian smearing of 0.2 eV, extrapolated to none. r²SCAN+rVV10 relaxed the slabs at a cutoff of 570 eV with a shifted 3×3 mesh. rev-vdW-DF2, vdW-DF2 and RPBE each relaxed the lowest structure and its references again, with no search of its own (so a looser form may be lower in it) and with the slab scaled to its own lattice, at 510 eV (570 for vdW-DF2). The free adsorbate is in a box, at Γ with 0.01 eV of smearing. The DFT code's cutoffs are the middle of a smooth edge, and its single points have its search for lower electronic states. The slab's runs have no spin."}, "known_errors": {"beyond DFT": "This sort of face and adsorbate is unchecked against measurements. Against 16 measured energies of NH₃ and small organic molecules on Cu, Ag, Au and Pt, RPA erred by 0.12 eV (18%) on average, and missed our marks for changes between like cases; r²SCAN+rVV10 erred by 0.22 eV (31%) in the same cases. In tests of convergence alone, a finer mesh or a higher response cutoff moved the RPA by 0.01 eV (1%) on average.", "the functionals": "Against 16 measured energies of NH₃ and small organic molecules on Cu, Ag, Au and Pt, r²SCAN+rVV10 failed our check. It missed them by 0.22 eV on average (31% of their mean), always binding too strongly, and changes between like cases by 0.22 eV (42%). The other methods' errors in the energies were 11% in rev-vdW-DF2, 34% in vdW-DF2 and 55% in RPBE (4 cases). Against the RPA on its own structures, on Cu, Ru, Mo and TiN, r²SCAN+rVV10 bound molecules more strongly by 0.42 eV on average (44%, in 38 cases), and atoms and radicals by 0.45 eV (12%, in 17). rev-vdW-DF2 did so by 21% and 13%. In 70 random cases, two searches that were at least as thorough as this one differed by over 0.05 eV in five (by up to 1.2 eV, or about 50%), and in a sixth only one of them found a minimum with the molecule whole. So a lower structure is missed in a few per cent or more. In 25 cases, 1.3 to 2 times the area moved the energy by 0.02 eV on average (1%), and 0.19 at most. On ten metallic faces two more held layers moved CO's and O's energies by 0.06 eV on average (2%), and by 0.13 at most."}, "notes": ["In r²SCAN+rVV10 the search also met a lower product of a reaction, so the whole adsorbate is at best metastable."], "adsorption_energy_eV": {"RPA": -0.96, "r²SCAN+rVV10": -1.37, "rev-vdW-DF2": -1.15, "vdW-DF2": -0.6, "RPBE": -0.67}, "agreement": "All the methods agree on the sign.", "structure": {"about": "In Å, from the slab's nearest atom, with z along the outward normal.", "cell_ang": [[11.41, 0.0, 0.0], [-3.803, 10.757, 0.0], [0.0, 0.0, 24.0]], "adsorbate": ["S -0.52 1.40 2.03", "H 0.43 1.67 2.97", "H -1.46 1.13 2.97"], "nearest_atoms_of_the_slab": ["Ta 0.00 0.00 0.00", "Ta -1.03 2.80 0.00", "Ta 1.91 2.73 -0.09", "Ta -2.94 0.06 -0.09", "Ta 2.85 0.03 -0.07", "Ta -3.88 2.77 -0.07", "Ta 0.91 1.40 -2.29", "Ta -1.94 1.40 -2.29", "Ta 0.90 5.43 -0.07", "Ta -1.93 -2.63 -0.07"]}, "run_times": ["the RPA on PBEsol's orbitals, in the DFT code, 3 runs (3 to 67 atoms): 19 to 242 s each on one H200."]}